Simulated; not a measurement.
{"formula": "Sr(SH)I", "space_group": "P6_3mc", "property": "effective masses", "method": {"name": "r²SCAN+rVV10 without spin–orbit coupling or phonons, as the bare bands' conductivity masses, averaged over each edge's carriers at 300 K", "program": "The DFT code and BoltzTraP2 26.3.1", "known_error": "In our tests against HSE06 with spin–orbit coupling, r²SCAN's mean masses were 8% off for the electrons of 12 semiconductors and 13% off for the holes of nine, which were mostly too light."}, "notes": ["A carrier's mass is the harmonic mean over directions.", "The distance to the next band is the least at one k-point, among the states within 0.1 eV of the edge.", "Spin–orbit coupling on its heavy atoms can change the masses markedly.", "The remaining notes are on the crystal's structure and ground state.", "The gap in r²SCAN+rVV10 is typically 20 to 30% too narrow, by our tests.", "With spin–orbit coupling a gap in r²SCAN+rVV10 is usually too narrow, so it needn't be nearer the real one than the gap without."], "caution": "Some of these results are doubtful; see the notes after them.", "structure": {"cell": {"a": 4.896, "c": 11.292}, "sites": [["Sr", "2b", "1/3", "2/3", 0], ["H", "2a", 0, 0, 0.1916], ["S", "2a", 0, 0, 0.0728], ["I", "2b", "1/3", "2/3", 0.3225]], "relaxed_in": "r²SCAN+rVV10", "starting_structure": "a calculated one, made by putting other elements into a structure from the Materials Project or the Crystallography Open Database and relaxing it with the learned potential PET-OMat"}, "values": {"electron_mass_mₑ": 0.64, "electron_masses_by_direction_mₑ": {"in the ab plane": 0.62, "along c": 0.69}, "electron_density_of_states_mass_mₑ": 1.4, "effective_density_of_conduction_states_at_300_K_per_cm3": 4.4e+19, "conduction_bottom_at": "M", "distance_to_the_next_conduction_band_eV": 0.84, "hole_mass_mₑ": 2.6, "hole_masses_by_direction_mₑ": {"in the ab plane": 4.5, "along c": 1.4}, "hole_density_of_states_mass_mₑ": 9.2, "effective_density_of_valence_states_at_300_K_per_cm3": 7e+20, "valence_top_at": "M", "distance_to_the_next_valence_band_eV": 0.0}, "ground_state": {"method": "r²SCAN+rVV10", "program": "dft", "energy_above_hull_meV_per_atom": 0, "magnetic_order": "none"}, "notes_on_the_results": {"notes": ["With spin–orbit coupling the valence top is at Γ, so the holes' masses may differ from these."]}, "run_times": {"this_property": ["r²SCAN+rVV10 single point with band energies, 2 runs (8 atoms, 50 k-points): 7 s (bands at 1 k-point) and 22 s (bands at 36 k-points) on 4 vCPUs (Intel Xeon).", "r²SCAN+rVV10 single point with band energies, 5 runs (8 atoms, 50 k-points): from 6 s (bands at 177 k-points) to 16 s (bands at 320 k-points) on 16 vCPUs, summing to 48 s.", "BoltzTraP2, band interpolation and Boltzmann transport (8 atoms, 6 bands, 682 irreducible k-points): 37 s on 4 vCPUs (Intel Xeon).", "Together these used 17 vCPU-minutes."]}}